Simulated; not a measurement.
{"formula": "Rh2O3", "space_group": "Pbcn", "property": "point defect", "of": {"defect": "interstitial H"}, "method": {"name": "HSE06 supercell at one k-point, with the atoms held where r²SCAN left them after a search in PBEsol, and corrected for its size", "program": "VASP 6.6.1, with our DFT code for the band gap and the permittivities, and pydefect 0.10.1 for the correction"}, "notes": ["Charges from +1 to −1 were calculated, in a supercell of 80 atoms whose images lie 10.4 Å apart. There, at one mean-value k-point, away from Γ, VASP relaxed 14 defect structures with PBEsol, and then, with r²SCAN, the best at each charge that the defect held. A relaxation stops, often at its first step in the second functional, once it is predicted to gain under 4 meV more in the first or 8 meV in the second, and that gain is counted. One that runs out of steps may have up to 50 meV left. The size correction (after Kumagai and Oba) uses a static permittivity of 15.7 to 18.1 by axis.", "This method has missed carriers that trap themselves on low-spin Co in its oxides, so it may miss one on Rh here, and a level near a band edge may in truth be deeper.", "Only its likeliest places were calculated, so a lower one may have been missed. Only the nearest neighbours are listed, so longer bonds may be left out.", "In such a compound of Rh, HSE06's gap may be too wide as well as too narrow, and the levels' depths err with it.", "The remaining notes are on the crystal's structure and ground state.", "The measured crystal that matches it was made under high pressure, and may be only metastable at normal pressure."], "caution": "Some of these results are doubtful; see the notes after them.", "values": {"host_band_gap_eV": 2.54, "stable_charges": [1, 0], "transition_levels": [{"charges": "+1/0", "above_valence_band_eV": 1.64, "below_conduction_band_eV": 0.9}]}, "structure": {"cell": {"a": 7.265, "b": 5.183, "c": 5.389}, "sites": [["Rh", "8d", 0.1063, 0.2497, 0.0308], ["O", "4c", 0, 0.5511, 0.25], ["O", "8d", 0.1512, 0.1062, 0.3872]], "relaxed_in": "r²SCAN", "starting_structure": "a measured one from the Crystallography Open Database"}, "ground_state": {"method": "r²SCAN", "program": "our DFT code", "energy_above_hull_meV_per_atom": 0, "magnetic_order": "none"}, "notes_on_the_results": {"notes": ["VASP then ran HSE06 on three of the defect's structures and on the perfect cell, with the atoms held. Those are the states that were stable in r²SCAN or might become so, and the hybrid hasn't tested any other charge. The valence-band top is the perfect cell's highest level, moved by r²SCAN's step from its k-point to the true top, and the gap of 2.5 eV is HSE06's by our DFT code.", "As the Fermi level rises through the gap, the defect's charge goes from +1 to 0. (+1/0) lies 1.64 eV above the valence-band top and 0.90 eV below the conduction-band bottom. No negative state was found to be stable in the gap (though the crossing (0/−1) lies only 0.04 eV inside the conduction band).", "Counting from the valence-band top, the study from r²SCAN's energies, in the same gap, has (+1/0) at 1.89 eV; (0/−1) at 2.30 eV. Not all of that study's levels are settled.", "At a charge of +1, it has 1 O at 1.02 Å. At a charge of 0, with one unpaired electron and 71% of the atoms' spin on one Rh, it has 1 O at 1.03 Å.", "At a charge of −1, HSE06 leaves a force of 1.0 eV/Å, net of any in the perfect cell, on an atom of a localised state that misses being stable by 0.04 eV, so that state might gain up to some tenths of an eV by relaxing.", "The remaining notes are on the crystal's structure and ground state.", "In our tests on compounds of Rh, Ir, Pd, Pt or Au with oxygen or a halogen, so narrow a gap in r²SCAN was typically 45 to 65% narrower than HSE06's, which may itself be too wide."], "on_the_method": {"known_error": "This sort of defect wasn't checked systematically, but donors' levels deeper than 0.1 eV were 0.3 eV from measured ones on average, and anion vacancies' 0.5 eV."}}, "run_times": {"this_property": ["Our DFT code, r²SCAN single point (20 atoms, 54 k-points): 7 s on 4 vCPUs (AMD EPYC).", "Our DFT code, HSE06 single point with band energies (20 atoms, 90 k-points, bands at 4 k-points): 3.0 min on 16 vCPUs (AMD EPYC).", "Our DFT code, r²SCAN single point with band energies (20 atoms, 96 k-points, bands at 4 k-points): 13 s on 4 vCPUs (AMD EPYC).", "Our DFT code, r²SCAN DFPT Γ-point phonons, permittivity and Born charges with their ground state (20 atoms, 120 k-points, further k-points of its own for the field's response): 73 s on 16 vCPUs (AMD EPYC).", "pydefect, finite-size charge corrections, 16 runs: 2 to 3 s each on 4 vCPUs (AMD EPYC), summing to 33 s.", "Its runs, timed or not, include those on the perfect crystal, and the semilocal search for the defect's structures."]}}